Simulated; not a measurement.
{"formula": "VMnIr6", "space_group": "P4/mmm", "property": "electric field gradients and quadrupole couplings", "method": {"name": "r²SCAN", "program": "dft", "known_error": "These runs use the DFT code's usual PAW data, as the ground state did."}, "notes": ["The gradients are for atoms at rest. Vzz is the tensor's principal value of largest size. A coupling is the size of eQVzz/h, for the isotope's tabulated quadrupole moment Q (Stone, IAEA, INDC(NDS)-0833, 2021). A site's number counts its element's sites in the structure's order.", "Spin–orbit coupling is left out, which can move the gradients at and beside Ir. In our tests it moved some heavy elements' by next to nothing, and Bi's in Bi₂Se₃ by over half.", "The gradients are those of the magnetic state, whose order, uneven filling of the orbitals or slight distortion can give a site a gradient or an asymmetry that the structure's symmetry forbids. Where it makes a site's atoms differ, the largest is given. An NQR line leaves out the hyperfine field of that order, which would split it.", "The remaining notes are on the crystal's structure and ground state.", "r²SCAN can give a metal moments that are too large, or that the real one lacks, and can choose the wrong order."], "caution": "Some of these results are doubtful; see the notes after them.", "structure": {"cell": {"a": 5.398, "c": 3.811}, "sites": [["V", "1a", 0, 0, 0], ["Mn", "1c", 0.5, 0.5, 0], ["Ir", "2f", 0, 0.5, 0], ["Ir", "4k", 0.2471, 0.2471, 0.5]], "relaxed_in": "r²SCAN", "starting_structure": "a calculated one from the Alexandria database"}, "values": {"sites": {"V": {"Vzz_1e21_V_per_m2": -0.57, "asymmetry": 0.0, "isotope": "51V", "quadrupole_coupling_size_MHz": 0.716, "highest_NQR_line_MHz": 0.153}, "Mn": {"Vzz_1e21_V_per_m2": -0.9, "asymmetry": 0.0, "isotope": "55Mn", "quadrupole_coupling_size_MHz": 7.19, "highest_NQR_line_MHz": 2.16}, "Ir1": {"Vzz_1e21_V_per_m2": -3.67, "asymmetry": 0.41, "Vzz_axis": "along c", "isotope": "191Ir", "quadrupole_coupling_size_MHz": 72.3, "highest_NQR_line_MHz": 37.2}, "Ir2": {"Vzz_1e21_V_per_m2": -3.61, "asymmetry": 0.1, "Vzz_axis": "at right angles to c", "isotope": "191Ir", "quadrupole_coupling_size_MHz": 71.1, "highest_NQR_line_MHz": 35.6}}}, "ground_state": {"method": "r²SCAN", "program": "dft", "energy_above_hull_meV_per_atom": 9, "magnetic_order": "ferromagnetic"}, "notes_on_the_results": {"notes": ["By Löwdin's projections in the DFT code, Ir1's d orbitals hold 7.91 electrons, and dxy + dx²−y² − (dxz + dyz)/2 − dz² is +0.08, with z along the axis of Vzz; Ir2's d orbitals hold 7.91 electrons, and dxy + dx²−y² − (dxz + dyz)/2 − dz² is +0.09, with z along the axis of Vzz. These counts move charge from anions to cations, so they compare only between sites with like neighbours, and to about 0.03 electron. A positive imbalance makes Vzz more positive, but uneven p orbitals, which aren't counted, often outweigh it.", "The gradient at Ir1 and Ir2 is less sure than the known error says.", "At V and Mn, a coarser mesh of k-points may change the gradient by up to a quarter, or by 0.04 × 10²¹ V/m² where it is small."]}, "run_times": {"this_property": ["r²SCAN single point with electric field gradients (8 atoms, 3,564 k-points, spin-polarised): 54 s on 16 vCPUs (Intel Xeon).", "r²SCAN single point with electric field gradients on a coarser k-mesh as a check (8 atoms, 1,584 k-points, spin-polarised): 4.4 min on 4 vCPUs (Intel Xeon).", "r²SCAN single point (8 atoms, 896 k-points, spin-polarised): 73 s on 4 vCPUs (AMD EPYC).", "Together these used 37 vCPU-minutes."]}}